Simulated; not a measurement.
{"formula": "Ag2Cr3TaS8", "space_group": "P222_1", "property": "band gap", "method": {"name": "HSE06, without phonons or spin–orbit coupling", "program": "dft", "known_error": "In our tests HSE06 left no gap in two magnets that are measured to have one of about 1 eV or more."}, "notes": ["The calculation keeps the crystal's symmetry, so it could miss a gap that needs orbitals or charges to order, or atoms to pair.", "The remaining notes are on the crystal's structure and ground state.", "Without a U, r²SCAN can turn an insulating sulfide or selenide with moments into a metal, as r²SCAN did GaV₄S₈ in our tests, though most such metals had no gap in HSE06 either.", "r²SCAN can give a metal moments that are too large, or that the real one lacks, and can choose the wrong order."], "caution": "The crystal's structure or ground state is in some doubt; see the notes after the results.", "structure": {"cell": {"a": 7.315, "b": 10.181, "c": 7.256}, "sites": [["Ag", "2c", 0, 0.1153, 0.25], ["Ag", "2d", 0.5, 0.3579, 0.25], ["Cr", "2a", 0.5017, 0, 0], ["Cr", "4e", 0.2549, 0.2463, 0.7528], ["Ta", "2b", 0.0328, 0.5, 0], ["S", "4e", 0.0043, 0.2634, 0.5249], ["S", "4e", 0.2314, 0.4931, 0.7422], ["S", "4e", 0.2812, 0.0142, 0.7518], ["S", "4e", 0.4978, 0.2354, 0.5347]], "relaxed_in": "r²SCAN", "starting_structure": "a calculated one from the Materials Project"}, "values": {"band_gap_eV": 0.0}, "ground_state": {"method": "r²SCAN", "program": "dft", "energy_above_hull_meV_per_atom": 14, "band_gap_eV": 0.0, "band_gap_with_spin_orbit_eV": 0.0, "magnetic_order": "ferromagnetic", "kind_of_order_is_decided_in_this_method": false}, "notes_on_the_results": {"notes": ["It isn't counted as a half-metal in HSE06: the minority spin has a gap of 0.21 eV, but the Fermi level lies at or beyond its upper edge.", "The remaining notes are on the crystal's structure and ground state.", "The crystal lies 14 meV per atom above another structure of this formula, one from the Materials Project in space group Pmna.", "The magnetic order is undecided, since the lowest states are too close to rank with confidence."]}, "run_times": {"this_property": ["HSE06 single point with band energies, 2 runs (28 atoms, 36 k-points, bands at 9 k-points, spin-polarised): 2.8 to 3.2 min each on 32 vCPUs (AMD EPYC).", "PBEsol+U single point, 7 runs (28 atoms, 4 k-points, spin-polarised): 16 to 27 s each on 4 vCPUs (AMD EPYC), summing to 2.4 min.", "PBEsol+U search for the lowest filling of the orbitals (28 atoms, 4 k-points, spin-polarised, light settings): 44 s on 4 vCPUs (AMD EPYC).", "Together these used 3.4 vCPU-hours."]}}